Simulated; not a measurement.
{"formula": "BaPd2P4", "space_group": "I4/mmm", "property": "plasma frequency and Fermi velocity", "method": {"name": "r²SCAN", "program": "The DFT code and BoltzTraP2 26.3.1", "known_error": "In our tests on 28 metals, its plasma frequencies missed the measured ones by 13% in the median and were mostly too high, most of all in the magnets Fe and FeSn, at 1.7 and 2.6 times the measured."}, "notes": ["BoltzTraP2 interpolated the bands from 936 irreducible k-points. The sums over the Fermi surface are at 300 K, without spin–orbit coupling. The plasma frequency is Drude's, unscreened. All electrons are taken to have one mean free path λ, which isn't calculated. Correlations that make electrons heavier are left out."], "structure": {"cell": {"a": 6.846, "c": 5.962}, "sites": [["Ba", "2a", 0, 0, 0], ["Pd", "4d", 0, 0.5, 0.25], ["P", "8j", 0.2733, 0.5, 0]], "relaxed_in": "r²SCAN", "starting_structure": "a calculated one from the Materials Project"}, "values": {"plasma_frequency_eV": 2.85, "rms_fermi_velocity_1e5_m_per_s": 5.03, "resistivity_times_mean_free_path_1e-16_ohm_m2": 32.0, "lowest_plasma_frequency_eV": 2.54, "highest_plasma_frequency_eV": 2.99, "resistivity_times_mean_free_path_along_best_axis_1e-16_ohm_m2": 29.5, "resistivity_times_mean_free_path_along_worst_axis_1e-16_ohm_m2": 38.7}, "ground_state": {"method": "r²SCAN", "program": "dft", "energy_above_hull_meV_per_atom": 19, "magnetic_order": "none"}, "notes_on_the_results": {"notes": ["The plasma frequency is 2.99 eV in the ab plane and 2.54 along c, with a root mean square of 2.85.", "The resistivity times λ is 29.5 × 10⁻¹⁶ Ω m² in the ab plane and 38.7 along c, with a harmonic mean of 32.0."]}, "run_times": {"this_property": ["r²SCAN single point with band energies, 2 runs (7 atoms, 7×7×7 k-mesh): 5 s (bands at 59 k-points) and 7 s (bands at 150 k-points) on 4 vCPUs (AMD EPYC).", "r²SCAN single point with band energies, 5 runs (7 atoms, 7×7×7 k-mesh): from 4 s to 11 s (both of those: bands at 320 k-points) on 16 vCPUs (AMD EPYC), summing to 34 s.", "BoltzTraP2, band interpolation and Boltzmann transport, 4 runs (7 atoms, 3 bands): from 3 s (59 irreducible k-points) to 8 s (936 irreducible k-points) on 4 vCPUs (Intel Xeon), summing to 18 s.", "Together these used 11 vCPU-minutes."]}}